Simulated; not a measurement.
{"series": "β-Hydride elimination from NEtMe in Ga(NEtMe)Z2, in the gas", "what_changes": "the ligand Z, which stays", "about": "These values are gathered from the members' own records, and the series may have further members that aren't given here. A pair of members is compared in the methods that have both. The methods disagree on it if two put it in opposite orders, each by more than any stated margin, and it's otherwise too close to tell if one is within that margin. Signs are counted likewise. A percentage is null where the mean size is within the margin. Agreement between methods doesn't show that they're right.", "quantities": [{"quantity": "the reaction's enthalpy at 298 K, in kJ/mol", "methods_and_checks": ["Single points, in Gaussian bases, on PBE0-D3(BJ) structures, with shared vibrational and spin–orbit terms. CCSD(T) is in a triple-zeta basis, with MP2's correction to quadruple zeta. A member may never have been made. The check that follows covers only the members that are marked as within it. On 16 measured enthalpies of reductive elimination (of H2, CH4, SiH4 or a halogen, mostly from groups 13 and 14), ωB97M-V is off by a mean of 11 kJ/mol (3.7%), and passes the marks that were set beforehand."], "members": [{"member": "GaH2(NEtMe) (Z = H)", "ωB97M-V": 123.0, "PBE0-D3(BJ)": 132.6, "r²SCAN-D4": 128.9, "ωB97M(2)": 129.8, "CCSD(T)": 130.8}, {"member": "GaMe2(NEtMe) (Z = Me)", "ωB97M-V": 121.2, "PBE0-D3(BJ)": 129.1, "r²SCAN-D4": 124.1, "ωB97M(2)": 126.7, "CCSD(T)": 128.2}, {"member": "GaCl2(NEtMe) (Z = Cl)", "ωB97M-V": 108.4, "PBE0-D3(BJ)": 117.3, "r²SCAN-D4": 110.4, "ωB97M(2)": 115.2, "CCSD(T)": 116.0}, {"member": "Ga(NEtMe)3 (Z = NEtMe, ethylmethylamido)", "ωB97M-V": 87.4, "PBE0-D3(BJ)": 93.5, "r²SCAN-D4": 85.3, "ωB97M(2)": 88.7, "CCSD(T)": 89.4}], "agreement": {"margin": 4.0, "all methods": {"on_each_member's_sign": {"agree": 4, "disagree": 0}, "on_each_pair's_order": {"agree": 5, "disagree": 0, "too_close_to_tell": 1}}, "PBE0-D3(BJ) against ωB97M-V": {"on_each_member's_sign": {"agree": 4, "disagree": 0}, "on_each_pair's_order": {"agree": 5, "disagree": 0, "too_close_to_tell": 1}, "mean_difference": 8.12, "mean_absolute_difference_as_percent_of_the_mean_size": 7.4, "mean_absolute_difference_in_changes_between_members_as_percent_of_their_mean_size": 9.6}, "r²SCAN-D4 against ωB97M-V": {"on_each_member's_sign": {"agree": 4, "disagree": 0}, "on_each_pair's_order": {"agree": 5, "disagree": 0, "too_close_to_tell": 1}, "mean_difference": 2.17, "mean_absolute_difference_as_percent_of_the_mean_size": 2.9, "mean_absolute_difference_in_changes_between_members_as_percent_of_their_mean_size": 20.8}, "ωB97M(2) against ωB97M-V": {"on_each_member's_sign": {"agree": 4, "disagree": 0}, "on_each_pair's_order": {"agree": 5, "disagree": 0, "too_close_to_tell": 1}, "mean_difference": 5.1, "mean_absolute_difference_as_percent_of_the_mean_size": 4.6, "mean_absolute_difference_in_changes_between_members_as_percent_of_their_mean_size": 14.9}, "CCSD(T) against ωB97M-V": {"on_each_member's_sign": {"agree": 4, "disagree": 0}, "on_each_pair's_order": {"agree": 5, "disagree": 0, "too_close_to_tell": 1}, "mean_difference": 6.1, "mean_absolute_difference_as_percent_of_the_mean_size": 5.5, "mean_absolute_difference_in_changes_between_members_as_percent_of_their_mean_size": 15.1}}}, {"quantity": "the saddle point's enthalpy over the separate reactants at 298 K, in kJ/mol", "methods_and_checks": ["Single points, in Gaussian bases, on PBE0-D3(BJ) structures, with shared vibrational and spin–orbit terms. CCSD(T) is in a triple-zeta basis, with MP2's correction to quadruple zeta. A member may never have been made. The check that follows covers only the members that are marked as within it. A check on 9 measured activation energies (of β-hydride elimination from alkyls of B, Al and Ga, and of the decay of SiH4, Si2H6 and GeH4) missed its marks, as only 5 gave a saddle in PBE0. With ωB97M-V added for such saddles, 9 of the same cases give one, and ωB97M-V is off by a mean of 10 kJ/mol (6.3%), and most on Si2H6, whose saddle lies under its products. Its changes between like molecules are 83% off, and too few are clear for a verdict."], "members": [{"member": "GaH2(NEtMe) (Z = H)", "ωB97M-V": 144.1, "PBE0-D3(BJ)": 140.1, "r²SCAN-D4": 128.1, "ωB97M(2)": 147.3, "CCSD(T)": 146.4}, {"member": "GaMe2(NEtMe) (Z = Me)", "ωB97M-V": 149.8, "PBE0-D3(BJ)": 145.8, "r²SCAN-D4": 133.0, "ωB97M(2)": 152.2, "CCSD(T)": 151.2}, {"member": "GaCl2(NEtMe) (Z = Cl)", "ωB97M-V": 162.1, "PBE0-D3(BJ)": 158.8, "r²SCAN-D4": 148.2, "ωB97M(2)": 165.3, "CCSD(T)": 164.7}, {"member": "Ga(NEtMe)3 (Z = NEtMe, ethylmethylamido)", "ωB97M-V": 159.1, "PBE0-D3(BJ)": 156.3, "r²SCAN-D4": 142.6, "ωB97M(2)": 162.9, "CCSD(T)": 163.5}], "agreement": {"margin": 4.0, "all methods": {"on_each_member's_sign": {"agree": 4, "disagree": 0}, "on_each_pair's_order": {"agree": 5, "disagree": 0, "too_close_to_tell": 1}}, "PBE0-D3(BJ) against ωB97M-V": {"on_each_member's_sign": {"agree": 4, "disagree": 0}, "on_each_pair's_order": {"agree": 5, "disagree": 0, "too_close_to_tell": 1}, "mean_difference": -3.52, "mean_absolute_difference_as_percent_of_the_mean_size": 2.3, "mean_absolute_difference_in_changes_between_members_as_percent_of_their_mean_size": 6.8}, "r²SCAN-D4 against ωB97M-V": {"on_each_member's_sign": {"agree": 4, "disagree": 0}, "on_each_pair's_order": {"agree": 5, "disagree": 0, "too_close_to_tell": 1}, "mean_difference": -15.8, "mean_absolute_difference_as_percent_of_the_mean_size": 10.3, "mean_absolute_difference_in_changes_between_members_as_percent_of_their_mean_size": 14.5}, "ωB97M(2) against ωB97M-V": {"on_each_member's_sign": {"agree": 4, "disagree": 0}, "on_each_pair's_order": {"agree": 5, "disagree": 0, "too_close_to_tell": 1}, "mean_difference": 3.15, "mean_absolute_difference_as_percent_of_the_mean_size": 2.0, "mean_absolute_difference_in_changes_between_members_as_percent_of_their_mean_size": 6.6}, "CCSD(T) against ωB97M-V": {"on_each_member's_sign": {"agree": 4, "disagree": 0}, "on_each_pair's_order": {"agree": 5, "disagree": 0, "too_close_to_tell": 1}, "mean_difference": 2.67, "mean_absolute_difference_as_percent_of_the_mean_size": 1.7, "mean_absolute_difference_in_changes_between_members_as_percent_of_their_mean_size": 14.7}}}]}